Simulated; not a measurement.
{"material": "amorphous In₉₀Sn₅W₅ oxide", "family": "amorphous oxide semiconductors", "design": {"base": "In", "second": "Sn", "second_percent": 5, "third": "W", "third_percent": 5, "fourth": null, "fourth_percent": 0}, "nominal_atomic_percent": {"In": 34.62, "O": 61.54, "Sn": 1.92, "W": 1.92}, "method": "One cell of this glass, which learned potentials quenched from the melt and DFT then relaxed. One cell's values scatter about the glass's. Springs kept the hot anions from pairing. So fast a quench leaves more disorder than a real glass has, and the composition may really crystallise or unmix. VASP then calculated the cells in r²SCAN+rVV10 at one k-point, without spin. A cell counts as relaxed if no force is over 0.15 eV/Å. A learned potential proposes how the ions follow a strain or a field, and directions in which it slides are pinned. That can leave one cell's modulus a fifth too high. The moduli are Voigt's averages, an upper bound. Neighbours are counted within 1.32 times the cation's usual distance to its three nearest anions, and their means are over the cations. The mean bond length averages each kind of bond's median. The formation energy is from the elements' crystals and molecules, whose runs had their own cutoff and k-meshes, with no correction. The electrons' responses are plain r²SCAN's. ε∞ is from our DFT code, by perturbation theory on a 3×3×3 mesh, with the cells as VASP had relaxed them. The ions' part of κ is VASP's, with Born charges from a finite field at one k-point. The spectrum is VASP's, of independent electrons on a 3×3×3 mesh, with the empty bands raised by HSE06's shift. Tauc's line is fitted where α is 30,000 to 200,000 per cm, and no gap is given where it ends well below the cells' lowest transitions. The index is at 633 nm, from our DFT code's ε∞, with that spectrum's dispersion.", "check_against_measurements": {"summary": "Against measurements on dense films and bulk glasses of oxides and oxynitrides, this method's mean error, and its root-mean-square error in a change, were: density 1% low and 5% (45 cases); Young's modulus 18% low and 21% (29 cases); index 1% high and 3% (34 cases); dielectric constant κ 3% low and 37% (76 cases); Tauc gap 13% low and 23% (31 cases, and 1 with no value). Over amorphous materials of all sorts, they were 1% high and 2% for 50 bond lengths, and 1% high and 13% for 53 coordination numbers. No formation energy or thermal conductivity was compared. Those cases had ε∞ from VASP's finite field at one k-point, so the index and κ with our DFT code's ε∞ haven't been compared with measurements.", "properties": {"density": {"bar": "met", "least_change_taken_as_resolved": "12%"}, "Young's modulus": {"bar": "missed, with an error in a change of 21% (23% among films), against a bar of 11% and 64% for predicting no change", "least_change_taken_as_resolved": "26%"}, "refractive index": {"bar": "missed, with an error in a change of 4.1% among films, against a bar of 3.5% and 19% for predicting no change", "least_change_taken_as_resolved": "7%"}, "dielectric constant κ": {"bar": "missed, with an error in a change of 37% (45% among films), against a bar of 15% and 90% for predicting no change", "least_change_taken_as_resolved": "57%"}, "mean bond length": {"bar": "missed, with an error in a change of 2.7% among films, against a bar of 2% and 22% for predicting no change", "least_change_taken_as_resolved": "4%"}, "mean coordination number": {"bar": "missed, with an error in a change of 13% (15% among films), against a bar of 10% and 69% for predicting no change", "least_change_taken_as_resolved": "17%"}}}, "atoms_in_the_cell": {"In": 34, "O": 61, "Sn": 2, "W": 2}, "density_g_per_cm3": 6.9, "youngs_modulus_gpa": 99.054, "mean_coordination": 5.421, "mean_bond_length_angstrom": 2.128, "formation_energy_ev_per_atom": -1.807, "static_dielectric_constant": 18.043, "refractive_index": 2.202, "bulk_modulus_gpa": 94.286, "shear_modulus_gpa": 37.382, "electronic_dielectric_constant": 4.546, "hse06_gap_between_levels_at_gamma_ev": 2.292, "failures": [], "structure_from_the_learned_potential": {"cubic_cell_side_angstrom": 11.024, "positions_angstrom": {"In": [[7.8, 8.989, 4.942], [7.957, 1.301, 9.054], [1.743, 2.849, 0.283], [4.751, 7.936, 6.898], [2.015, 4.142, 5.636], [8.586, 6.41, 7.999], [6.332, 7.047, 10.262], [6.125, 3.762, 9.556], [3.021, 8.26, 9.662], [9.091, 4.106, 10.787], [9.751, 1.127, 1.439], [7.591, 1.382, 4.215], [3.958, 4.852, 1.294], [4.732, 10.476, 4.227], [1.898, 7.357, 3.172], [4.136, 0.587, 9.659], [5.2, 1.942, 6.832], [0.549, 6.373, 0.148], [2.905, 9.933, 1.463], [8.384, 3.877, 6.103], [6.674, 10.119, 1.339], [0.923, 0.383, 9.567], [1.118, 6.982, 7.421], [5.091, 7.348, 3.332], [3.3, 4.986, 9.033], [4.815, 1.776, 1.491], [10.365, 6.693, 4.921], [10.511, 4.1, 2.84], [7.264, 4.152, 2.846], [9.28, 9.263, 10.709], [5.412, 4.813, 5.882], [8.347, 6.99, 1.958], [1.911, 1.596, 3.435], [9.977, 0.43, 6.453]], "O": [[10.787, 4.776, 9.854], [3.381, 1.074, 7.517], [1.807, 8.896, 6.826], [6.399, 0.761, 2.556], [6.746, 6.165, 3.056], [1.574, 4.843, 7.824], [3.552, 0.505, 2.867], [1.99, 0.289, 5.221], [0.648, 0.117, 7.525], [1.027, 3.308, 3.993], [3.309, 6.909, 8.062], [0.526, 8.411, 4.398], [8.59, 10.72, 7.841], [2.693, 10.196, 8.935], [6.729, 3.462, 4.763], [1.003, 8.945, 1.817], [9.869, 2.255, 8.707], [6.793, 8.644, 6.666], [8.067, 8.083, 9.197], [8.988, 10.131, 1.805], [7.021, 2.759, 7.75], [7.525, 10.451, 10.354], [5.327, 8.448, 8.963], [7.642, 5.386, 9.704], [9.782, 4.656, 7.496], [3.479, 8.12, 0.565], [2.218, 0.667, 0.168], [4.779, 4.11, 7.898], [6.284, 9.165, 3.545], [6.003, 0.65, 5.374], [4.798, 10.806, 0.524], [7.252, 5.597, 6.623], [3.919, 3.338, 5.481], [9.395, 4.924, 4.436], [9.098, 7.948, 3.651], [7.685, 2.616, 10.635], [2.989, 2.942, 1.904], [0.59, 2.803, 6.68], [10.222, 0.096, 10.596], [10.088, 7.348, 6.89], [5.884, 0.372, 8.446], [9.739, 7.44, 0.451], [0.537, 5.92, 2.215], [1.02, 7.554, 9.516], [6.838, 8.069, 0.939], [8.824, 4.962, 1.622], [4.954, 5.48, 10.438], [8.737, 2.463, 2.769], [9.267, 10.447, 4.708], [5.654, 3.688, 1.675], [4.717, 6.665, 5.333], [1.374, 2.524, 9.306], [4.104, 9.82, 6.219], [0.209, 0.499, 2.831], [3.524, 6.068, 2.842], [10.767, 2.939, 0.98], [3.57, 8.84, 3.338], [8.982, 1.972, 5.658], [2.317, 4.92, 10.916], [1.359, 6.096, 5.368], [4.534, 2.505, 10.386]], "Sn": [[10.563, 9.61, 3.135], [6.957, 9.654, 8.439]], "W": [[2.43, 10.581, 6.786], [0.072, 3.512, 8.238]]}}, "structure_relaxed_by_dft": {"cubic_cell_side_angstrom": 10.97, "positions_angstrom": {"In": [[7.764, 8.919, 4.929], [7.958, 1.268, 9.039], [1.731, 2.853, 0.3], [4.705, 7.888, 6.857], [1.995, 4.125, 5.593], [8.533, 6.391, 7.947], [6.296, 7.003, 10.203], [6.114, 3.726, 9.516], [3.024, 8.216, 9.62], [9.063, 4.094, 10.733], [9.661, 1.134, 1.399], [7.605, 1.32, 4.204], [3.946, 4.838, 1.271], [4.723, 10.434, 4.21], [1.896, 7.301, 3.233], [4.129, 0.587, 9.615], [5.205, 1.944, 6.793], [0.573, 6.405, 0.19], [2.871, 9.872, 1.463], [8.308, 3.846, 6.107], [6.641, 10.049, 1.335], [0.934, 0.404, 9.519], [1.103, 6.97, 7.393], [5.075, 7.324, 3.259], [3.283, 4.913, 8.977], [4.8, 1.771, 1.5], [10.308, 6.66, 4.874], [10.43, 4.076, 2.837], [7.228, 4.109, 2.861], [9.274, 9.212, 10.624], [5.356, 4.803, 5.798], [8.283, 6.944, 1.956], [1.894, 1.588, 3.411], [9.949, 0.421, 6.402]], "O": [[10.755, 4.787, 9.795], [3.37, 1.089, 7.476], [1.831, 8.836, 6.778], [6.385, 0.761, 2.547], [6.73, 6.12, 3.133], [1.564, 4.843, 7.759], [3.542, 0.507, 2.858], [1.958, 0.291, 5.186], [0.647, 0.098, 7.496], [0.992, 3.287, 3.973], [3.294, 6.847, 8.034], [0.515, 8.419, 4.395], [8.566, 10.644, 7.79], [2.69, 10.146, 8.887], [6.67, 3.399, 4.766], [0.972, 8.857, 1.77], [9.838, 2.238, 8.671], [6.755, 8.57, 6.64], [8.023, 8.039, 9.16], [8.93, 10.066, 1.76], [7.041, 2.741, 7.736], [7.485, 10.377, 10.308], [5.286, 8.42, 8.927], [7.616, 5.342, 9.654], [9.735, 4.654, 7.446], [3.446, 8.04, 0.584], [2.2, 0.667, 0.191], [4.764, 4.047, 7.829], [6.264, 9.126, 3.516], [6.015, 0.615, 5.377], [4.769, 10.738, 0.523], [7.172, 5.584, 6.604], [3.883, 3.304, 5.407], [9.316, 4.897, 4.434], [9.054, 7.914, 3.621], [7.675, 2.57, 10.627], [2.984, 2.943, 1.915], [0.602, 2.79, 6.652], [10.146, 0.124, 10.501], [10.023, 7.343, 6.839], [5.865, 0.383, 8.402], [9.659, 7.383, 0.434], [0.511, 5.907, 2.247], [0.99, 7.576, 9.48], [6.7, 7.97, 0.99], [8.764, 4.934, 1.618], [4.931, 5.44, 10.362], [8.703, 2.447, 2.761], [9.175, 10.428, 4.649], [5.647, 3.685, 1.646], [4.659, 6.656, 5.268], [1.407, 2.538, 9.258], [4.109, 9.794, 6.195], [0.202, 0.491, 2.77], [3.508, 6.026, 2.829], [10.702, 2.939, 0.957], [3.535, 8.806, 3.332], [8.99, 1.982, 5.621], [2.295, 4.92, 10.862], [1.365, 6.094, 5.31], [4.504, 2.508, 10.339]], "Sn": [[10.502, 9.559, 3.089], [6.916, 9.605, 8.389]], "W": [[2.433, 10.539, 6.753], [0.077, 3.52, 8.205]]}}, "run_times": ["r²SCAN response to a field in our DFT code, 4 runs (99 to 101 atoms): 28 to 35 s each on one H100."]}